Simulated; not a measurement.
{"formula": "Sr2FeGeO6", "space_group": "Fm-3m", "property": "Bader charges", "method": {"name": "r²SCAN+U (U = 2.5 eV on Fe), with Bader's analysis of the density", "program": "our DFT code", "known_error": "In our tests on over 100 crystals, our DFT code's and VASP's mean charges of an element differed by 0.01 e in the median, and by about 0.3 e at most, in perchlorates, where our DFT code's match a calculation with all the electrons."}, "notes": ["A Bader charge is not an oxidation state: in a salt it's usually smaller, and in an alloy it also counts how the atoms share the space.", "Our own script averages the atoms' charges, and gives any maximum of the density on a bond between two like atoms of a non-metal or metalloid to those atoms.", "Electrons between the atoms, as in an electride, count as an atom's unless the density has a maximum there.", "The remaining notes are on the crystal's structure and ground state.", "r²SCAN+U can choose the wrong magnetic order, or give one to a crystal that really has none."], "caution": "The crystal's structure or ground state is in some doubt; see the notes after the results.", "structure": {"cell": {"a": 7.683}, "sites": [["Sr", "8c", 0.25, 0.25, 0.25], ["Fe", "4a", 0, 0, 0], ["Ge", "4b", 0.5, 0.5, 0.5], ["O", "24e", 0.2535, 0, 0]], "relaxed_in": "r²SCAN+U (U = 2.5 eV on Fe)", "starting_structure": "a calculated one from the Alexandria database"}, "values": {"mean_charges_e": {"Sr": 1.63, "Fe": 1.98, "Ge": 2.52, "O": -1.29}, "mean_basin_volumes_Å3": {"Sr": 14.9, "Fe": 6.8, "Ge": 6.0, "O": 11.8}}, "ground_state": {"method": "r²SCAN+U", "program": "our DFT code", "energy_above_hull_meV_per_atom": 67, "magnetic_order": "ferromagnetic"}, "notes_on_the_results": {"notes": ["The remaining notes are on the crystal's structure and ground state.", "The crystal comes out as a metal with its U, which suits insulators: a U favours moments, and an order of charges or orbitals that would open a gap can be missed."]}, "run_times": {"this_property": ["Our DFT code, r²SCAN+U single point with Bader charges (10 atoms, 1,024 k-points, spin-polarised): 30 s on 4 vCPUs (AMD EPYC)."]}}